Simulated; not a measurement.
{"formula": "BiB2O4F", "space_group": "P3_2", "property": "surface energy and band edges", "of": {"face": "(0 0 0 1)", "terminations": ["O, with 2 O at 0.28 Å beneath it as cut", "F, with O at 0.11 Å beneath it as cut"]}, "method": {"name": "r²SCAN on a slab, with HSE06 for the band edges that are marked so", "program": "dft", "known_error": "In our tests on ten faces, ionisation energies were on average 0.4 eV off in HSE06 and 0.8 in r²SCAN, and up to 1.1 and 1.7 too low (MgO), and seven faces' affinities 0.3 and 0.4 eV off on average, and up to 0.9 and 1.2; the surface energy is untested."}, "notes": ["The cut parts groups that share a corner in the crystal, and leaves the bridging O on only one of them. Such a face may bond again in a way that wasn't found, and lie much lower.", "The band edges are the crystal's own, and leave out the face's states in the gap, which either side may hold.", "The cut breaks 7.7 Bi–O (2.25 to 2.41 Å) and 5.1 B–O (1.45 to 1.46 Å) bonds per nm², besides 2.6 Bi–F (2.79 Å) and 2.6 Bi–O (2.82 Å) contacts, for the two new faces together.", "The slab's two sides differ, so its energy and stress are their means, and any pair of numbers is in the order of the terminations.", "The slab is bare and stoichiometric. A learned potential (PET-OMat) chose its cut and starting positions, from which r²SCAN relaxed it, with its middle held. A reconstruction may have been missed.", "The remaining notes are on the crystal's structure and ground state.", "With spin–orbit coupling a gap in r²SCAN is usually too narrow, so it needn't be nearer the real one than the gap without."], "caution": "Some of these results are doubtful; see the notes after them.", "structure": {"cell": {"a": 6.722, "c": 6.47}, "sites": [["Bi", "3a", 0.0393, 0.4331, 0], ["B", "3a", 0.017, 0.3965, 0.4506], ["B", "3a", 0.0237, 0.9035, 0.0018], ["O", "3a", 0.0375, 0.0946, 0.886], ["O", "3a", 0.149, 0.5914, 0.3149], ["O", "3a", 0.1529, 0.3528, 0.6007], ["O", "3a", 0.3108, 0.1089, 0.6404], ["F", "3a", 0.5763, 0.1445, 0.9025]], "relaxed_in": "r²SCAN", "starting_structure": "a measured one from the Crystallography Open Database", "slab": {"atoms": 144, "thickness_A": 19.4, "surface_cell": {"a": 6.72, "b": 11.64, "gamma": 90.0}}}, "values": {"mean_surface_energy_J_per_m2": 0.82, "ionisation_energy_eV": [6.65, 7.13], "electron_affinity_eV": [1.69, 2.16], "ionisation_energy_hse06_eV": [7.34, 7.88], "electron_affinity_hse06_eV": [1.39, 1.93], "filled_surface_states_above_valence_top_eV": 0.24, "empty_surface_states_below_conduction_bottom_eV": 1.11, "mean_tensile_surface_stress_averaged_over_directions_N_per_m": 0.3, "outer_atoms_move_out_from_slab_middle_A": [{"O": -0.31}, {"F": 0.55}]}, "ground_state": {"method": "r²SCAN", "program": "dft", "energy_above_hull_meV_per_atom": 0, "magnetic_order": "none"}, "notes_on_the_results": {"notes": ["Relaxing moves F atoms by up to 1.2 Å, so the values are of a face that has rearranged, and may no longer end as it was cut.", "The values leave out spin–orbit coupling, which takes the crystal's gap from 4.97 to 4.06 eV, and can move both band edges.", "The remaining notes are on the crystal's structure and ground state.", "Without spin–orbit coupling, a wide gap in r²SCAN of an oxide of Bi is typically within about 10% of the measured edge of absorption."]}, "run_times": {"this_property": ["The learned potential PET-OMat, first guess at the structure, which DFT may not use (24 atoms): 12 s on 4 vCPUs (AMD EPYC).", "The learned potential PET-OMat, screening and relaxations of candidate slabs, 4 runs: from 4.3 min (at most 200 atoms, 1 face) to 8.5 min (at most 128 atoms, 12 faces) on 16 vCPUs, summing to 24 min.", "r²SCAN single point, 16 runs: from 8 s (48 atoms, 24 k-points) to 5.4 min (144 atoms, 45 k-points, cell with vacuum) on 16 vCPUs, summing to 18 min.", "r²SCAN single point, 3 runs: from 31 s (24 atoms, 81 k-points) to 36 s (24 atoms, 60 k-points) on 4 vCPUs (Intel Xeon), summing to 99 s.", "r²SCAN relaxation in a fixed cell, 6 runs (cell with vacuum): from 26 s (48 atoms, 9 k-points, 7 steps) to 78 s (144 atoms, 6 k-points, 8 steps) on 16 vCPUs (AMD EPYC), summing to 4.7 min.", "r²SCAN single point with band energies, 3 runs (cell with vacuum): from 51 s (72 atoms, 12 k-points, bands at 20 k-points) to 1.9 min (144 atoms, 6 k-points, bands at 17 k-points) on 16 vCPUs (AMD EPYC), summing to 4.6 min.", "r²SCAN single point with band energies, 2 runs (24 atoms, bands at 1 k-point): 20 s (3×3×3 k-mesh) and 26 s (36 k-points) on 4 vCPUs (Intel Xeon).", "HSE06 single point with band energies (24 atoms, 3×3×3 k-mesh, bands at 4 k-points): 20 s on 16 vCPUs (AMD EPYC).", "HSE06 single point, 3 runs (4 k-points, cell with vacuum): from 30 s (48 atoms) to 1.8 min (96 atoms) on 16 vCPUs (AMD EPYC), summing to 4.0 min.", "Together these used 15 vCPU-hours.", "These runs were for 4 cuts of its faces together."]}}